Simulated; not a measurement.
{"formula": "Ba2ZrS4", "space_group": "I4/mmm", "property": "point defect", "of": {"defect": "K on Ba's site"}, "method": {"name": "DD-RSH-CAM supercell at one k-point, with the atoms held where r²SCAN+rVV10 left them after a search in PBEsol, and corrected for its size", "program": "VASP 6.6.1, with our DFT code for the band gap and the permittivities, and pydefect 0.10.1 for the correction", "known_error": "Four deep acceptors' levels were 0.4 to 1.2 eV deeper than measured."}, "notes": ["Charges from +1 to −1 were calculated, in a supercell of 56 atoms whose images lie 9.9 Å apart. There, at one mean-value k-point, away from Γ, VASP relaxed ten defect structures with PBEsol, and then, with r²SCAN+rVV10, the best at each charge that the defect held. A relaxation stops, often at its first step in the second functional, once it is predicted to gain under 4 meV more in the first or 8 meV in the second, and that gain is counted. One that runs out of steps may have up to 50 meV left. The size correction (after Kumagai and Oba) uses a static permittivity of 17 to 47 by axis.", "VASP then ran DD-RSH-CAM on three of the defect's structures and on the perfect cell, with the atoms held. Those are the states that were stable in r²SCAN or might become so, and the hybrid hasn't tested any other charge. The valence-band top is the perfect cell's highest level, moved by r²SCAN's step from its k-point to the true top, and the gap of 1.7 eV is DD-RSH-CAM's by our DFT code. DD-RSH-CAM's share of exact exchange falls from 100% at short range to 16% at long range, which is the inverse of the crystal's electronic permittivity, and is half way between at 0.4 Å. Where a band edge is made of d levels whose shell isn't full, DD-RSH-CAM's gap can be far too wide: by 1 to 3 eV in the monoxides from MnO to NiO (Liu et al., 2020, J. Phys.: Condens. Matter 32, 015502). In our tests it is 0.7 eV too wide in TiO₂, whose shell is empty, and in LiCoO₂, whose cobalt has no moment, it is 6.5 eV where HSE06 gives 4.2.", "This K has no valence electron left to give once the defect's charge is −1, so at +1 the further holes are on the host's atoms. Only the nearest neighbours are listed, so longer bonds may be left out."], "caution": "Some of these results are doubtful; see the notes after them.", "values": {"host_band_gap_eV": 1.72, "stable_charges": [1, -1], "transition_levels": [{"charges": "+1/-1", "above_valence_band_eV": 0.93, "below_conduction_band_eV": 0.79}]}, "structure": {"cell": {"a": 4.959, "c": 15.761}, "sites": [["Ba", "4e", 0, 0, 0.3582], ["Zr", "2a", 0, 0, 0], ["S", "4c", 0, 0.5, 0], ["S", "4e", 0, 0, 0.1636]], "relaxed_in": "r²SCAN+rVV10", "starting_structure": "a calculated one from the Materials Project"}, "ground_state": {"method": "r²SCAN+rVV10", "program": "our DFT code", "energy_above_hull_meV_per_atom": 0, "magnetic_order": "none"}, "notes_on_the_results": {"notes": ["The perfect crystal gains by a distortion that a defect or a carrier set off in another calculation, so it is probably unstable at 0 K, and these numbers are for the undistorted form.", "As the Fermi level rises through the gap, the defect's charge goes from +1 to −1. (+1/−1) lies 0.93 eV above the valence-band top and 0.79 eV below the conduction-band bottom. It takes more than one electron at once (negative U), and there the charge 0 lies 0.64 eV higher.", "Counting from the valence-band top, the study from r²SCAN+rVV10's energies, in HSE06's gap of 1.4 eV, has (+1/−1) at 0.56 eV. That puts (+1/−1) 0.80 eV below HSE06's conduction-band bottom. Not all of that study's levels are settled.", "At a charge of −1, it has 9 S at 3.07 to 3.68 Å, where Ba had 9 S at 3.07 to 3.52 Å. At a charge of +1, it has 9 S at 3.29 to 3.71 Å, where Ba had 9 S at 3.07 to 3.52 Å, and one S atom has moved 1.2 Å off its site, and two S have formed a bond of 2.10 Å.", "The remaining notes are on the crystal's structure and ground state.", "At its size, the gap in r²SCAN+rVV10 is typically 20 to 40% too narrow, by our tests, and can be under half the real one."]}, "run_times": {"this_property": ["Our DFT code, r²SCAN DFPT permittivity and Born charges with their ground state (7 atoms, 147 k-points, 1,176-point k-mesh for the density and further k-points of its own for the field's response): 36 s on 16 vCPUs (AMD EPYC).", "Our DFT code, RPA@r²SCAN dielectric matrix at one q-point with its ground state (7 atoms, 9 k-points, 809 empty bands, 150 eV screening cutoff): 16 s on 16 vCPUs (AMD EPYC).", "Our DFT code, DD-RSH-CAM single point (7 atoms, 72 k-points): 25 s on 16 vCPUs (AMD EPYC).", "Our DFT code, DD-RSH-CAM's screened stand-in single point with band energies (7 atoms, 72 k-points, bands at 1 k-point): 35 s on 16 vCPUs (AMD EPYC).", "Our DFT code, r²SCAN single point, 2 runs (7 atoms): 6 s (75 k-points) and 11 s (243 k-points) on 4 vCPUs (AMD EPYC).", "Our DFT code, r²SCAN single point with band energies, 3 runs (7 atoms, 147 k-points): from 7 s (bands at 4 k-points) to 12 s (bands at 66 k-points) on 4 vCPUs (AMD EPYC), summing to 28 s.", "Our DFT code, HSE06 single point with band energies (7 atoms, 72 k-points, bands at 1 k-point): 32 s on 16 vCPUs (AMD EPYC).", "Our DFT code, r²SCAN DFPT Γ-point phonons, permittivity and Born charges with their ground state (7 atoms, 147 k-points, 1,176-point k-mesh for the density and further k-points of its own for the field's response): 52 s on 16 vCPUs (AMD EPYC).", "Our DFT code, r²SCAN DFPT Γ-point phonons with their ground state (7 atoms, 512 k-points): 44 s on 16 vCPUs (AMD EPYC).", "pydefect, finite-size charge corrections, 21 runs: 2 to 5 s each on 4 vCPUs (AMD EPYC), summing to 60 s.", "Its runs, timed or not, include those on the perfect crystal, and the semilocal search for the defect's structures."]}}